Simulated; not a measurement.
{"formula": "Hg3ZrSe2Br6", "space_group": "P2_1/c", "property": "orbital make-up of the electronic states", "method": {"name": "r²SCAN+rVV10, with Löwdin's projections of the states", "program": "our DFT code", "known_error": "In our tests on 61 crystals, our DFT code and VASP agreed within 0.05 eV on a centre and 1 point on a share nine times in ten, but another choice of orbitals often changes a share by 10 to 60% of itself, and typically moves a centre by 0.1 eV, or by 0.3 for an early metal's d and 0.7 for a metal's p."}, "notes": ["Our DFT code projects the states on free atoms' orbitals, made orthogonal by Löwdin's method, and our own script averages over energy, so counts and shares are approximate.", "A shell's centre is the mean energy of the middle 80% of its filled states, over all its element's atoms, and its marks are the means around their 10% and 90% points. Its count includes its share of the bonds, so a formally empty shell has one too.", "Energies are from the valence-band top, and states are counted down to −17 eV. A shell may have gaps between its marks, so its centre is a mean and needn't be a level. Weight in a distant band can pull a mark far out, and the centre too.", "The shares of the highest filled and the lowest empty state are means over any states that are degenerate with them. Those within 0.3 eV can differ, since a flatter band nearby can outweigh that state.", "The rest of the states lies in shells that aren't named, such as most elements' outer s, or in no orbital, as between the atoms. Most metals' empty p shells aren't projected on, so their neighbours' counts and shares take in part of that weight.", "These states are calculated without spin–orbit coupling, which would split Br 4p, Hg 5d and Se 4p.", "The remaining notes are on the crystal's structure and ground state.", "The gap of a halide in r²SCAN+rVV10 is typically 25 to 35% too narrow, by our tests."], "values": {"filled_shells": {"Hg 5d": {"electrons_per_atom": 9.9, "centre_eV": -5.89, "lower_mark_eV": -6.6, "upper_mark_eV": -5.2}, "Zr 4d": {"electrons_per_atom": 2.5, "centre_eV": null, "lower_mark_eV": null, "upper_mark_eV": -1.4}, "Se 4p": {"electrons_per_atom": 4.6, "centre_eV": -2.2, "lower_mark_eV": null, "upper_mark_eV": -0.5}, "Br 4p": {"electrons_per_atom": 5.5, "centre_eV": -1.62, "lower_mark_eV": -3.3, "upper_mark_eV": -0.4}}, "shares_within_0.3_eV_of_the_valence_band_top_percent": {"Br 4p": 76, "Se 4p": 16, "Hg 5d": 4, "Zr 4d": 1, "the rest": 4}, "shares_within_0.3_eV_of_the_conduction_band_bottom_percent": {"Zr 4d": 44, "Se 4p": 20, "Br 4p": 6, "Hg 5d": 2, "the rest": 28}, "shares_of_the_highest_filled_state_percent": {"Br 4p": 69, "Se 4p": 22, "Hg 5d": 4, "Zr 4d": 1, "the rest": 4}, "shares_of_the_lowest_empty_state_percent": {"Zr 4d": 43, "Se 4p": 23, "Hg 5d": 3, "Br 4p": 2, "the rest": 29}}, "structure": {"cell": {"a": 6.949, "b": 7.567, "c": 13.576, "beta": 92.65}, "sites": [["Hg", "2a", 0, 0, 0], ["Hg", "4e", 0.0067, 0.1931, 0.2645], ["Zr", "2d", 0.5, 0, 0.5], ["Se", "4e", 0.1702, 0.5451, 0.6687], ["Br", "4e", 0.1724, 0.6456, 0.9378], ["Br", "4e", 0.3557, 0.0547, 0.6729], ["Br", "4e", 0.3688, 0.1953, 0.9342]], "relaxed_in": "r²SCAN+rVV10", "starting_structure": "a measured one from the Crystallography Open Database"}, "ground_state": {"method": "r²SCAN+rVV10", "program": "our DFT code", "energy_above_hull_meV_per_atom": 0, "magnetic_order": "none"}, "notes_on_the_results": {"notes": ["Part of Zr 4d lies far down, among the s bands, which pull its lower mark down to −10.2 eV, and can pull its centre too, which comes out at −2.82 eV, so neither is given as a value.", "Part of Se 4p lies far down, among the s bands, which pull its lower mark down to −5.9 eV, so that isn't given as a value."]}, "run_times": {"this_property": ["Our DFT code, r²SCAN+rVV10 single point with density of states (24 atoms, 48 k-points, 256-point k-mesh for the density of states): 86 s on 16 vCPUs (AMD EPYC)."]}}